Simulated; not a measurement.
{"formula": "Al2SiO", "space_group": "I-42d", "property": "surface energy and work function", "of": {"face": "(1 1 0)", "terminations": ["SiO, with Al at 0.29 Å beneath it as cut", "Al, with Al at 1.14 Å beneath it as cut"]}, "method": {"name": "r²SCAN on a slab", "program": "dft", "known_error": "In our r²SCAN tests, work functions were 0.2 eV too low on average and up to 0.7 (37 faces of 16 crystals), and five elements' mean surface energies within 21% of measurement; compounds' are untested."}, "notes": ["The surface stress is rough: in our test on one face of a metal, it went from 0.8 to 1.9 N/m with the mesh and the thickness.", "The cut breaks 11.1 Al–Si (2.42 Å) and 5.6 Al–O (1.96 Å) bonds per nm², for the two new faces together.", "The slab's two sides differ, so its energy and stress are their means, and any pair of numbers is in the order of the terminations.", "The slab is bare and stoichiometric. A learned potential (PET-OMat) chose its cut and starting positions, from which r²SCAN relaxed it, with its middle held. A reconstruction may have been missed, and no other thickness was tried."], "caution": "Some of these results are doubtful; see the notes after them.", "values": {"mean_surface_energy_J_per_m2": 0.72, "work_function_eV": [3.87, 4.11], "mean_tensile_surface_stress_averaged_over_directions_N_per_m": -0.1, "outer_atoms_move_out_from_slab_middle_A": [{"Si": -0.65, "O": -0.21}, {"Al": -0.54}]}, "structure": {"cell": {"a": 4.881, "c": 10.397}, "sites": [["Al", "8d", 0.3343, 0.25, 0.125], ["Si", "4a", 0, 0, 0], ["O", "4b", 0, 0, 0.5]], "relaxed_in": "r²SCAN", "starting_structure": "a guess, made by putting other elements into a known structure and scaling its cell", "slab": {"atoms": 24, "thickness_A": 10.4, "surface_cell": {"a": 6.24, "b": 6.24, "gamma": 112.8}}}, "ground_state": {"method": "r²SCAN", "program": "dft", "energy_above_hull_meV_per_atom": 430, "magnetic_order": "none"}, "notes_on_the_results": {"notes": ["Relaxing forms new Si–Si bonds of 2.39 Å.", "It moves Al atoms by up to 2.8 Å, so the values are of a face that has rearranged, and may no longer end as it was cut.", "Another cut of this face gives 0.74 J/m².", "The remaining notes are on the crystal's structure and ground state.", "The crystal's relaxation moved far from the starting structure.", "The ground state's bands, in r²SCAN, touch or overlap only slightly, and that functional can close a real gap."]}, "run_times": {"this_property": ["The learned potential PET-OMat, first guess at the structure, which DFT may not use (8 atoms): 7 s on 4 vCPUs (AMD EPYC).", "The learned potential PET-OMat, screening and relaxations of candidate slabs, 3 runs (at most 112 atoms): from 1.8 min (1 face) to 11 min (13 faces) on 16 vCPUs, summing to 15 min.", "r²SCAN relaxation in a fixed cell, 5 runs (cell with vacuum): from 30 s (24 atoms, 64 k-points, 7 steps) to 98 s (48 atoms, 32 k-points, 10 steps) on 16 vCPUs, summing to 4.2 min.", "r²SCAN single point, 6 runs: from 13 s (24 atoms, 81 k-points, cell with vacuum) to 57 s (16 atoms, 900 k-points) on 16 vCPUs, summing to 3.5 min.", "r²SCAN single point, 3 runs (8 atoms): from 52 s (1,539 k-points) to 88 s (1,620 k-points) on 4 vCPUs (Intel Xeon), summing to 3.4 min.", "r²SCAN single point with band energies (24 atoms, 81 k-points, bands at 20 k-points, cell with vacuum): 16 s on 16 vCPUs (AMD EPYC).", "Together these used 6.2 vCPU-hours.", "These runs were for 5 cuts of its faces together."]}}